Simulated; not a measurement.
{"material": "amorphous In₇₆Si₁₃Sn₆W₅ oxide", "nominal_atomic_percent": {"In": 28.46, "O": 62.55, "Si": 4.87, "Sn": 2.25, "W": 1.87}, "how_its_cells_were_made": "The learned potential PET-MAD-S 1.6 cooled 6 melts of about 100 atoms (starting temperature 3100 to 3700 K) at 68 to 81 K/ps, with its pressure corrected to DFT's, to 45% of their starting temperature, and then to 300 K in a few ps. VASP, in r²SCAN+rVV10 without spin, then relaxed each glass's atoms and volume at 0 K. Springs kept the hot anions from pairing. So fast a quench leaves more disorder than a real glass has, and the composition may really crystallise or unmix.", "cell": "Number 2 of 6. One cell's values scatter about the glass's.", "atoms_in_the_cell": {"In": 28, "O": 62, "Si": 5, "Sn": 2, "W": 2}, "structure": {"method": "A learned potential's quench, last relaxed in r²SCAN+rVV10 by our DFT code.", "cubic_cell_side_angstrom": 10.889, "positions_angstrom": {"In": [[5.55, 10.63, 10.05], [2.04, 8.62, 9.49], [3.18, 8.78, 2.24], [8.16, 7.25, 6.12], [8.72, 10.05, 3.22], [4.58, 3.44, 3.79], [5.39, 5.09, 1.25], [3.1, 0.47, 4.46], [5.73, 8.27, 4.27], [10.79, 8.14, 0.96], [0.03, 5.41, 6.37], [8.43, 5.21, 10.72], [1.85, 2.92, 6.61], [9.46, 3.15, 8.51], [7.44, 10.16, 7.08], [2.65, 6.46, 5.01], [0.73, 0.54, 1.68], [5.89, 3.5, 9.4], [4.74, 1.77, 7.04], [5.66, 5.2, 6.14], [7.73, 2.57, 1.9], [9.5, 7.69, 8.95], [0.08, 4.05, 2.84], [5.86, 7.33, 9.17], [0.22, 9.46, 6.35], [3.91, 9.15, 7.16], [8.02, 5.63, 3.18], [3.17, 5.48, 8.59]], "O": [[8.52, 3.67, 6.51], [4.68, 3.99, 7.67], [0.81, 7.43, 5.89], [1.93, 4.25, 9.78], [6.12, 3.19, 5.4], [6.78, 3.66, 0.39], [9.19, 9.06, 7.3], [0.99, 0.39, 5.47], [1.84, 9.43, 7.62], [7.78, 4.17, 8.95], [6.4, 4.14, 2.88], [3.79, 7.56, 8.6], [4.02, 8.02, 5.42], [7.35, 9.12, 5.26], [6.93, 1.15, 6.55], [9.45, 6.27, 7.51], [9.97, 10.05, 1.29], [1.16, 2.54, 1.9], [10.1, 9.11, 4.48], [7.77, 7.07, 9.84], [0.87, 5.38, 4.21], [1.32, 6.55, 9.32], [1.89, 8.58, 0.64], [4.31, 10.84, 6.06], [9.32, 1.12, 5.67], [7.94, 10.3, 9.94], [4.9, 7.44, 2.26], [2.6, 1.62, 8.16], [2.23, 10.58, 2.78], [1.1, 5.15, 1.04], [7.03, 6.45, 1.34], [4.86, 9.94, 3.18], [7.16, 0.73, 3.2], [0.09, 3.55, 7.27], [10.54, 9.3, 9.83], [10.3, 4.25, 10.05], [1.89, 7.66, 3.36], [9.68, 1.06, 8.73], [5.69, 8.59, 0.07], [5.84, 9.45, 8.23], [4.24, 5.24, 4.67], [6.41, 6.73, 7.24], [9.69, 7.23, 2.42], [5.63, 1.51, 8.91], [2.21, 5.12, 6.73], [9.37, 6.07, 4.82], [10.21, 0.79, 3.29], [3.39, 2.39, 5.38], [1.02, 0.7, 10.4], [4.59, 1.5, 3.17], [9.11, 1.43, 0.52], [3.38, 10.45, 9.7], [4.9, 5.42, 10.07], [9.11, 4.36, 1.84], [5.87, 0.54, 1.02], [8.52, 2.96, 3.9], [7.18, 8.83, 2.42], [6.76, 6.45, 4.61], [3.32, 1.97, 10.73], [0.45, 2.77, 4.64], [10.22, 6.55, 10.68], [3.7, 4.18, 1.96]], "Si": [[2.52, 0.99, 9.69], [5.64, 0.39, 2.59], [0.61, 5.38, 10.33], [10.7, 1.3, 4.75], [6.28, 7.94, 1.43]], "Sn": [[10.88, 7.29, 4.0], [2.38, 3.5, 0.68]], "W": [[9.52, 0.09, 10.25], [7.86, 2.44, 5.49]]}}, "density": {"method": "The volume that VASP's r²SCAN+rVV10 gave after the learned potential's quench.", "known_error": "It was 4% from the measured density (root mean square) in 45 oxide glasses and dense films.", "g_per_cm3": 6.37}, "thermal_conductivity": {"method": "Calculated by the harmonic theory of Allen and Feldman, in r²SCAN+rVV10 without spin, by our plane-wave PAW DFT code. That relaxed the cell's atoms again at its volume, to 0.003 eV/Å, and found its force constants by perturbation theory, at 500 eV and Γ. They were interpolated to 4×4×4 wavevectors, with the long-ranged forces of the Born charges. A mode's diffusivity sums its couplings to the others by the heat flux, and we gave that sum's delta function a Gaussian's standard deviation of 1.1 meV, which is four spacings of the lower half of the modes. The modes have Bose–Einstein statistics, and the structure is frozen at every temperature. Anharmonicity, the long free paths of sound waves, any electrons' heat and a film's interfaces are left out.", "known_error": "It usually reads low, and it failed its check on films. For about 55 bulk oxide glasses at room temperature, it gave a median 0.8 of the measured value, and 0.65 to 1.1 for eight in ten. About a quarter of those were measured as diffusivities, which we multiplied by our own heat capacities. For 19 oxide and nitride films the median was 0.8 too, but that range was 0.5 to 1.6, and it predicted the changes between one laboratory's films no better than assuming none. In–Zn and In–Ga–Zn oxides read 0.45 to 0.75, and no oxide of Hf or Zr could be checked. Other temperatures are nearly unchecked, and the cold values can be much lower still, as Si₃N₄'s was at 100 K.", "at_300_k_w_per_m_k": 0.694, "along_x_y_and_z_at_300_k_w_per_m_k": [0.693, 0.659, 0.731], "by_temperature_w_per_m_k": {"100 K": 0.416, "150 K": 0.531, "200 K": 0.607, "250 K": 0.659, "300 K": 0.694, "400 K": 0.738, "500 K": 0.762, "600 K": 0.776}}, "dielectric_response": {"method": "Perturbation theory in r²SCAN+rVV10 by our DFT code, on a shifted 2×2×2 mesh, with the ions' part from the harmonic modes at Γ. One soft mode can dominate that part in a cell.", "known_error": "These weren't themselves checked against measurements. In 356 oxide cells both constants were a median 2% above those of a method in VASP, whose static constant erred by about 25% against measured oxides. That one was 1.6 to 1.8 times too high for five of nine films with much La or Zr, and only 0.4 to 0.6 of the four highest measured constants, those of Nb₂O₅, SrTa₂O₆, LaLuO₃ and a bismuth borate.", "electronic_dielectric_constant": 4.1, "static_dielectric_constant": 14.6, "mean_born_charges_e": {"In": 3.32, "O": -2.07, "Si": 3.36, "Sn": 3.67, "W": 5.52}}, "run_times": ["r²SCAN+rVV10 relaxation, perturbation theory with a field and Allen–Feldman sums in our DFT code (99 atoms): 612 s on 16 vCPUs (AMD EPYC)."]}